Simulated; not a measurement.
{"formula": "Ba5Sr5Mg2", "space_group": "C2/m", "property": "magnetic ground state among collinear orders", "method": {"name": "r²SCAN", "program": "dft", "known_error": "On metals with no moment on V to Ni or in an f shell in our tests, it told rightly whether a magnet has a net moment or is an antiferromagnet in 4 of 7, gave moments to 7 of 18 that have no magnetic order, and made weak magnets' moments several times too large. Its competing phases and elements may have used any of our builds. Put on one zero, their energies agreed within 0.13 meV per atom in nine of ten, but about one magnetic run in fifty ended in another state."}, "notes": ["The moments are spins alone, and a site's is that within a sphere whose radius is about 0.4 of its atom's shortest bond.", "A label such as Ba1 counts that element's sites, in the structure's order."], "caution": "Some of these results are doubtful; see the notes after them.", "values": {"magnetic_order": "antiferromagnetic", "kind_of_order_is_decided_in_this_method": true, "net_moment_μB_per_formula_unit": 0.0}, "structure": {"cell": {"a": 18.871, "b": 6.332, "c": 12.516, "beta": 120.22}, "sites": [["Ba", "2a", 0, 0, 0], ["Ba", "4i", 0.1128, 0, 0.8028], ["Ba", "4i", 0.1636, 0, 0.4975], ["Sr", "2d", 0, 0.5, 0.5], ["Sr", "4i", 0.2455, 0, 0.2029], ["Sr", "4i", 0.4251, 0, 0.7782], ["Mg", "4i", 0.3508, 0, 0.9945]], "relaxed_in": "r²SCAN", "starting_structure": "a calculated one from the Alexandria database"}, "ground_state": {"method": "r²SCAN", "program": "dft", "energy_above_hull_meV_per_atom": 57}, "notes_on_the_results": {"notes": ["By their coarse meshes of k-points, the list's energies can be several meV off.", "Spins are parallel out to 4.38 Å, and opposed in half of the Ba3–Ba3 pairs at 4.52 Å and in none of the Ba2–Ba3 pairs at 4.65 Å. Only some starts reach its moments, and DFT often gives such a metal moments that the real one lacks, so this one's may not be real.", "This is the lowest state found from seven collinear starts. The list's distances and energies, per Ba, are from rougher runs with fewer k-points, on the structure relaxed from parallel spins. With the two compared states relaxed and with the full k-points, this state lies 23 meV per Ba below parallel spins. The list leaves out the state without moments, which lies at +10.8.", "In its magnetic order, a distortion strains the crystal by up to 0.5% and shifts atoms by up to 0.03 Å, which is averaged out in the structure that is given."]}}